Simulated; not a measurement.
{"case": "Al in place of Si at the interface of SiO₂ on Si(001), rough model", "method": "The results below are calculated by density functional theory, and not measured. Each follows the name of its functional. The learned potential PET-MAD relaxed 282 starting structures. From its lowest and displacements of the best, r²SCAN in our DFT code (PAW, 500 eV, Gaussian smearing of 0.1 eV) relaxed 30 to 0.02 eV/Å on a shifted 3×3 k-mesh, and gave the listed sites' values on 6×6. The slab has a dipole correction. Its two ends are held, at the distance that PET-MAD's relaxation or else the clean cell gave, unless r²SCAN's stress across it was over 0.3 GPa and so reset that. HSE06, also in our DFT code, ran on the whole cell at r²SCAN's structures. Its value is its difference from r²SCAN on 3×3, added to r²SCAN's. Taking that on 2×2 instead moves the energies and shifts that are given by up to 0.03 eV. For the lower density, only each region's lowest site, and any undistorted rival of a distorted one, were relaxed again by r²SCAN in a wider cell, with spin where they had it and values on 2×2. The meshes leave a change of under about 0.03 eV between the densities unresolved. A site has spin only where a moment is given. Nothing has spin–orbit coupling.", "check_against_measurements": "This method failed its check against measurements: at Si/SiO₂, r²SCAN missed six segregation energies from silicon's interior by 0.46 eV (root mean square), binding all five donors and acceptors 0.4 to 0.5 eV too weakly, and HSE06 did no better. Four energies that involve the oxide's interior put the dopant 2.5 to 4.6 eV too high there, and five potential steps missed measured changes in the band offset, mostly at unknown densities of dopant, by 1.06 eV, against 0.64 eV for guessing no change. No measurement tested the offsets themselves, which site is lowest, or any interface but SiO₂ on Si and on SiC.", "numerical_checks": "In 13 cases at insulators, r²SCAN single points in VASP came within 0.06 eV of our DFT code's for one segregation energy each and any shift, and a finer k-mesh moved those by up to 0.03 eV. A longer search found one lower site for that energy, of N by 0.18 eV, and a form of Se in Si that only a dense sheet can take.", "limits": "This is one ordered interface at 0 K, with one dopant atom in each cell. It has no steps, dislocations, vacancies, clusters or second phases, which can dominate a real sample, and nothing tests whether so much of the dopant would dissolve.", "interface": "Calculated figures here are r²SCAN's, unless another method is named. The slab has 30 Å of Si(001), at r²SCAN's lattice constant (a = 5.444 Å), under 14 Å of SiO₂. The oxide is one small network of SiO₄ tetrahedra, of about 2.2 g/cm³ on average, which stands in for the glass but repeats with the cell. The middle of its widest cage is about 3.2 Å from the nearest atom. No bond dangles, and hydrogen closes both outer faces. The cell has five Si atoms that bond both to O and to the semiconductor, with which they are counted. They lie over 3.6 Å of height, and of them one has one O neighbour, one has two O neighbours and three have three O neighbours. Three O atoms each bridge two of them. It is from 256 networks that were annealed by switching bonds under a model of springs. Of the denser ones with this bonding, the learned potential PET-MAD picked and annealed four of low energy, and r²SCAN's energies chose among those. It is metastable, as PET-MAD puts a network with another bonding at least 1 eV a cell lower. A real interface has many local structures, and this is only one. It was relaxed in r²SCAN with its top free, and its outer atoms at both ends are held from then on. Two dozen coolings of 3 ps with PET-MAD, which began at 700 to 1900 K, all returned to it.", "definitions": "The segregation energy is that of the cell with Al on the lowest site found at the interface, less that with it on the lowest found in one side's interior, both in place of Si. It is negative where the dopant prefers the interface, which reaches from about 4.1 Å under the boundary to 3.4 Å over it. The boundary is the height at which Si, below, meets SiO₂. The energies in sites count from that lowest site at the interface. Every cell is neutral and has one dopant, so in an interior too the dopants form a sheet. Its carriers can pass to the other side, 1 to 2 nm away, so that reference isn't a bulk crystal's at a set Fermi level. The shift, or potential step, is the rise that the dopant gives to the bands of SiO₂ against those of Si, from the electrostatic potential at each side's deep atoms. Al was also tried in place of O or as an interstitial, with DFT only where the potential put that near the lowest. Sites that replace different atoms are compared at the chemical potentials that the crystals Si and SiO₂ set, which is the oxygen-poor limit, with silica or germania in the quartz form.", "warnings": ["Some of these results are doubtful; see the notes after them."], "dopant_density_in_1e14_per_cm2": 1.69, "segregation_energy_eV": {"from the interior of Si": {"r2SCAN": -0.93, "HSE06": -0.93}, "from the interior of SiO₂": {"r2SCAN": null, "HSE06": null}}, "potential_step_eV": {"r2SCAN": 0.51, "HSE06": 0.46}, "lowest_site_at_the_interface": {"relaxed_in": "r2SCAN", "place": "the first atomic layer of Si", "sort": "in place of Si", "height_over_the_boundary_A": -1.0, "neighbours": "2 O at 1.69 to 1.71 Å and 2 Si at 2.54 to 2.55 Å", "replaces_atom": 114}, "partition_energy_eV": {"inside SiO₂ less inside Si": {"r2SCAN": null, "HSE06": null}}, "at_a_lower_density_in_r2SCAN": {"dopant_density_in_1e14_per_cm2": 0.42, "segregation_energy_eV": {"from the interior of Si": -0.88, "from the interior of SiO₂": null}, "potential_step_eV": 0.24, "neighbours_at_the_interface": "2 O at 1.70 to 1.72 Å and 2 Si at 2.48 to 2.51 Å"}, "sites": [{"relaxed_in": "r2SCAN", "place": "the interior of Si", "sort": "in place of Si", "height_over_the_boundary_A": -13.3, "neighbours": "4 Si at 2.42 Å", "replaces_atom": 39, "counts_as_the_interface": false, "energy_eV": {"r2SCAN": 0.93, "HSE06": 0.93}}, {"relaxed_in": "r2SCAN", "place": "the sixth atomic layer of Si", "sort": "in place of Si", "height_over_the_boundary_A": -7.8, "neighbours": "4 Si at 2.43 to 2.44 Å", "replaces_atom": 21, "counts_as_the_interface": false, "energy_eV": {"r2SCAN": 0.91}, "raises_the_upper_ends_levels_against_the_lowers_by_eV": {"r2SCAN": 0.17}}, {"relaxed_in": "r2SCAN", "place": "the third atomic layer of Si", "sort": "in place of Si", "height_over_the_boundary_A": -3.6, "neighbours": "4 Si at 2.47 to 2.49 Å", "replaces_atom": 11, "counts_as_the_interface": true, "energy_eV": {"r2SCAN": 0.71}, "potential_step_eV": {"r2SCAN": 0.29}}, {"relaxed_in": "r2SCAN", "place": "the interface", "sort": "in place of Si", "height_over_the_boundary_A": -2.4, "neighbours": "1 O at 1.73 Å and 3 Si at 2.51 to 2.60 Å", "replaces_atom": 8, "moved_off_that_site_A": 1.5, "largest_move_of_another_atom_A": 1.1, "counts_as_the_interface": true, "energy_eV": {"r2SCAN": 0.19}, "potential_step_eV": {"r2SCAN": 0.49}}, {"relaxed_in": "r2SCAN", "place": "the first atomic layer of Si", "sort": "in place of Si", "height_over_the_boundary_A": -1.0, "neighbours": "2 O at 1.69 to 1.71 Å and 2 Si at 2.54 to 2.55 Å", "replaces_atom": 114, "counts_as_the_interface": true, "energy_eV": {"r2SCAN": 0.0, "HSE06": 0.0}, "potential_step_eV": {"r2SCAN": 0.51, "HSE06": 0.46}}, {"relaxed_in": "r2SCAN", "place": "the first atomic layer of Si", "sort": "in place of Si", "height_over_the_boundary_A": -0.2, "neighbours": "3 O at 1.71 to 1.75 Å and 1 Si at 2.63 Å", "replaces_atom": 3, "counts_as_the_interface": true, "energy_eV": {"r2SCAN": 0.06, "HSE06": 0.18}, "potential_step_eV": {"r2SCAN": 1.04, "HSE06": 1.02}}, {"relaxed_in": "r2SCAN", "place": "the first atomic layer of Si", "sort": "in place of Si", "height_over_the_boundary_A": 0.2, "neighbours": "3 O at 1.72 to 1.73 Å", "replaces_atom": 98, "moment_muB": {"r2SCAN": 1.0}, "counts_as_the_interface": true, "energy_eV": {"r2SCAN": 0.09}, "potential_step_eV": {"r2SCAN": 0.08}}, {"relaxed_in": "r2SCAN", "place": "the interior of SiO₂", "sort": "in place of Si", "height_over_the_boundary_A": 6.4, "neighbours": "4 O at 1.72 to 1.74 Å", "replaces_atom": 111, "moment_muB": {"r2SCAN": 0.6}, "counts_as_the_interface": false, "energy_eV": {"r2SCAN": 2.06}, "raises_the_upper_ends_levels_against_the_lowers_by_eV": {"r2SCAN": 2.75}}, {"relaxed_in": "r2SCAN", "place": "the interior of SiO₂", "sort": "in place of Si", "height_over_the_boundary_A": 8.5, "neighbours": "4 O at 1.72 to 1.74 Å", "replaces_atom": 115, "moment_muB": {"r2SCAN": 0.7}, "counts_as_the_interface": false, "energy_eV": {"r2SCAN": 2.04}, "raises_the_upper_ends_levels_against_the_lowers_by_eV": {"r2SCAN": 2.77}}], "change_in_an_electrons_potential_energy": {"about": "In r²SCAN, with the dopant on that lowest site: the median over the other atoms in slices of 4 Å, against the deep atoms of Si.", "height_over_the_boundary_A": [-29, -26, -21, -17, -14, -11, -6, -2, 2, 6, 10, 13], "eV": [0.0, 0.0, 0.0, 0.01, 0.02, 0.05, 0.12, 0.27, 0.51, 0.51, 0.51, 0.51]}, "why_null": ["For r²SCAN's segregation energy from SiO₂, HSE06's segregation energy from SiO₂, r²SCAN's partition energy, HSE06's partition energy and the lower density's energy from SiO₂: inside SiO₂ the dopant trades charge with Si, so that its energy there is largely that of charging the slab, and depends on its depth."], "structures": {"about": "Cartesian positions in Å, both relaxed in r²SCAN. The doped one has the lowest site at the interface, and began from PET-MAD's relaxed structure. Atoms count from 1.", "cell": [[7.6995, 0.0, 0.0], [0.0, 7.6995, 0.0], [0.0, 0.0, 58.3176]], "boundary_z": 37.05, "held_atoms": [81, 82, 83, 84, 85, 86, 87, 88, 89, 90, 91, 92, 93, 94, 95, 96, 109, 110, 112, 116, 117, 118, 119, 129, 134, 142, 144, 146, 157], "clean": ["Si 6.149 6.860 42.701", "Si 4.092 1.132 38.135", "Si 6.162 5.163 36.612", "Si 3.334 7.325 49.891", "Si 5.597 1.991 34.563", "Si 5.263 5.739 34.473", "Si 1.833 2.012 34.747", "Si 2.822 5.720 34.547", "Si 5.727 3.859 33.147", "Si 5.732 0.011 33.292", "Si 1.974 0.002 33.460", "Si 2.034 3.858 33.271", "Si 3.842 3.799 31.778", "Si 3.814 0.033 31.926", "Si 0.045 7.668 32.045", "Si 0.057 3.883 31.957", "Si 3.849 1.878 30.475", "Si 3.818 5.799 30.550", "Si 0.047 1.904 30.647", "Si 0.009 5.797 30.594", "Si 5.833 1.898 29.226", "Si 5.777 5.790 29.229", "Si 1.901 1.903 29.181", "Si 1.905 5.791 29.191", "Si 5.793 3.845 27.881", "Si 5.802 7.693 27.841", "Si 1.910 7.694 27.813", "Si 1.913 3.849 27.850", "Si 3.860 3.843 26.513", "Si 3.862 7.701 26.491", "Si 7.698 7.688 26.452", "Si 7.695 3.851 26.484", "Si 3.856 1.927 25.133", "Si 3.861 5.767 25.140", "Si 7.697 1.928 25.117", "Si 0.000 5.762 25.106", "Si 5.773 1.926 23.759", "Si 5.772 5.767 23.757", "Si 1.931 1.926 23.768", "Si 1.938 5.767 23.767", "Si 5.773 3.846 22.394", "Si 5.774 7.697 22.403", "Si 1.931 7.697 22.409", "Si 1.933 3.846 22.400", "Si 3.851 3.846 21.033", "Si 3.851 7.698 21.040", "Si 0.004 7.697 21.047", "Si 0.004 3.848 21.042", "Si 3.851 1.921 19.675", "Si 3.851 5.774 19.677", "Si 0.004 1.921 19.682", "Si 0.003 5.774 19.682", "Si 5.779 1.922 18.319", "Si 5.778 5.774 18.319", "Si 1.925 1.922 18.317", "Si 1.926 5.774 18.317", "Si 5.777 3.848 16.959", "Si 5.777 7.698 16.956", "Si 1.925 7.698 16.955", "Si 1.926 3.848 16.957", "Si 3.852 3.848 15.597", "Si 3.852 7.698 15.596", "Si 0.001 7.698 15.594", "Si 0.001 3.849 15.596", "Si 3.851 1.924 14.235", "Si 3.851 5.773 14.235", "Si 0.001 1.924 14.234", "Si 0.001 5.773 14.234", "Si 5.775 1.924 12.873", "Si 5.775 5.774 12.873", "Si 1.926 1.924 12.874", "Si 1.926 5.774 12.874", "Si 5.775 3.849 11.513", "Si 5.775 7.699 11.513", "Si 1.926 7.699 11.514", "Si 1.926 3.849 11.513", "Si 3.850 3.850 10.153", "Si 3.850 7.699 10.154", "Si 0.001 7.699 10.154", "Si 0.001 3.850 10.154", "Si 3.850 1.925 8.796", "Si 3.850 5.775 8.796", "Si 0.000 1.925 8.796", "Si 0.000 5.775 8.796", "Si 5.775 1.925 7.435", "Si 5.775 5.775 7.435", "Si 1.925 1.925 7.435", "Si 1.925 5.775 7.435", "H 5.775 0.771 6.500", "H 5.775 3.079 6.500", "H 5.775 6.929 6.500", "H 5.775 4.621 6.500", "H 1.925 3.079 6.500", "H 1.925 0.771 6.500", "H 1.925 4.621 6.500", "H 1.925 6.929 6.500", "Si 3.766 2.216 36.058", "Si 3.340 4.302 37.061", "Si 6.926 4.213 41.333", "Si 2.335 1.243 44.750", "Si 1.816 4.407 39.755", "Si 4.218 2.984 40.707", "Si 0.053 5.374 47.595", "Si 1.812 7.519 39.680", "Si 6.989 0.030 38.036", "Si 2.625 6.839 46.898", "Si 3.586 0.515 42.098", "Si 5.014 2.665 45.498", "Si 6.096 1.092 50.605", "Si 7.392 6.054 50.669", "Si 7.270 1.867 43.464", "Si 4.729 4.573 50.382", "Si 6.166 2.924 48.227", "Si 7.448 2.336 35.909", "Si 5.402 5.816 45.627", "H 2.227 0.059 50.742", "H 6.005 2.037 51.720", "H 0.841 5.575 51.435", "H 4.128 3.578 51.271", "O 7.110 0.464 42.672", "O 7.122 6.288 37.299", "O 4.747 7.099 41.891", "O 7.127 3.837 36.520", "O 4.017 6.370 46.234", "O 2.539 5.413 36.153", "O 2.925 7.490 48.341", "O 0.271 4.074 40.093", "O 3.469 2.308 45.194", "O 4.629 0.529 50.229", "O 2.953 0.335 43.561", "O 5.772 6.526 44.234", "O 4.810 4.898 37.526", "O 4.326 2.253 39.278", "O 7.079 7.593 51.063", "O 5.421 4.039 40.789", "O 7.002 5.681 42.003", "O 5.220 4.247 45.345", "O 2.773 3.683 40.831", "O 2.720 0.317 38.433", "O 5.402 0.180 38.307", "O 1.549 5.625 47.022", "O 6.104 5.133 51.039", "O 5.092 3.919 48.937", "O 7.682 6.012 49.077", "O 2.368 0.521 41.026", "O 3.662 5.763 50.172", "O 6.621 6.068 46.665", "O 4.331 1.952 41.946", "O 5.408 2.199 47.000", "O 0.238 0.073 39.360", "O 1.955 0.280 45.980", "O 6.022 1.935 44.482", "O 7.434 3.784 47.684", "O 2.292 3.975 38.267", "O 0.981 1.962 44.255", "O 2.066 5.969 39.906", "O 6.701 1.834 49.291", "O 7.509 1.254 37.124", "O 7.266 3.097 42.432"], "doped": ["Si 6.153 6.871 42.712", "Si 4.056 1.153 38.144", "Si 6.039 5.192 36.616", "Si 3.334 7.326 49.891", "Si 5.544 1.956 34.418", "Si 5.209 5.735 34.426", "Si 1.896 1.918 34.597", "Si 2.775 5.655 34.435", "Si 5.711 3.860 33.085", "Si 5.701 -0.030 33.190", "Si 1.972 -0.068 33.321", "Si 2.033 3.788 33.153", "Si 3.845 3.771 31.662", "Si 3.800 -0.020 31.785", "Si 0.018 7.630 31.932", "Si 0.036 3.844 31.859", "Si 3.845 1.846 30.364", "Si 3.822 5.755 30.411", "Si 0.023 1.871 30.540", "Si -0.001 5.756 30.484", "Si 5.823 1.863 29.102", "Si 5.780 5.750 29.099", "Si 1.887 1.878 29.076", "Si 1.893 5.756 29.073", "Si 5.788 3.808 27.753", "Si 5.797 7.659 27.718", "Si 1.903 7.668 27.703", "Si 1.903 3.816 27.731", "Si 3.851 3.813 26.392", "Si 3.853 7.672 26.374", "Si 7.695 7.662 26.332", "Si 7.690 3.820 26.359", "Si 3.850 1.898 25.011", "Si 3.852 5.739 25.019", "Si 7.694 1.899 24.992", "Si -0.003 5.736 24.985", "Si 5.767 1.901 23.637", "Si 5.766 5.744 23.637", "Si 1.927 1.901 23.642", "Si 1.932 5.742 23.643", "Si 5.769 3.824 22.272", "Si 5.769 7.673 22.278", "Si 1.927 7.672 22.283", "Si 1.929 3.823 22.275", "Si 3.848 3.826 20.908", "Si 3.847 7.678 20.913", "Si 0.000 7.676 20.921", "Si 0.000 3.828 20.917", "Si 3.848 1.902 19.548", "Si 3.848 5.755 19.550", "Si 0.000 1.903 19.556", "Si 0.000 5.755 19.554", "Si 5.776 1.907 18.190", "Si 5.775 5.758 18.190", "Si 1.922 1.907 18.189", "Si 1.923 5.758 18.189", "Si 5.775 3.834 16.828", "Si 5.775 7.683 16.826", "Si 1.923 7.684 16.826", "Si 1.923 3.834 16.827", "Si 3.849 3.837 15.466", "Si 3.849 7.687 15.465", "Si -0.001 7.687 15.463", "Si -0.001 3.838 15.464", "Si 3.849 1.914 14.103", "Si 3.850 5.763 14.103", "Si 0.000 1.914 14.102", "Si 0.000 5.763 14.101", "Si 5.774 1.918 12.740", "Si 5.774 5.767 12.740", "Si 1.925 1.918 12.740", "Si 1.925 5.767 12.740", "Si 5.774 3.844 11.378", "Si 5.774 7.694 11.378", "Si 1.925 7.694 11.378", "Si 1.925 3.844 11.378", "Si 3.850 3.849 10.017", "Si 3.850 7.699 10.017", "Si 0.000 7.699 10.018", "Si 0.000 3.849 10.017", "Si 3.850 1.925 8.658", "Si 3.850 5.775 8.658", "Si 0.000 1.925 8.658", "Si 0.000 5.775 8.658", "Si 5.775 1.925 7.297", "Si 5.775 5.775 7.297", "Si 1.925 1.925 7.297", "Si 1.925 5.775 7.297", "H 5.775 0.771 6.362", "H 5.775 3.079 6.362", "H 5.775 6.929 6.362", "H 5.775 4.621 6.362", "H 1.925 3.079 6.362", "H 1.925 0.771 6.362", "H 1.925 4.621 6.362", "H 1.925 6.929 6.362", "Si 3.788 2.166 36.007", "Si 3.230 4.259 36.972", "Si 6.911 4.233 41.323", "Si 2.336 1.267 44.747", "Si 1.767 4.400 39.640", "Si 4.193 3.021 40.645", "Si 0.053 5.381 47.594", "Si 1.759 7.509 39.651", "Si 6.886 0.000 38.124", "Si 2.620 6.856 46.895", "Si 3.570 0.499 42.078", "Si 5.015 2.684 45.492", "Si 6.096 1.092 50.605", "Si 7.392 6.054 50.669", "Si 7.274 1.884 43.449", "Si 4.729 4.573 50.382", "Si 6.170 2.925 48.224", "Al 7.498 2.347 35.985", "Si 5.400 5.834 45.634", "H 2.227 0.059 50.742", "H 6.005 2.037 51.720", "H 0.841 5.575 51.435", "H 4.128 3.578 51.271", "O 7.115 0.472 42.677", "O 6.983 6.265 37.376", "O 4.753 7.102 41.903", "O 6.960 3.898 36.454", "O 4.012 6.388 46.235", "O 2.421 5.330 36.021", "O 2.918 7.497 48.343", "O 0.232 4.128 40.060", "O 3.467 2.333 45.198", "O 4.629 0.529 50.229", "O 2.966 0.369 43.560", "O 5.777 6.548 44.247", "O 4.642 4.934 37.467", "O 4.346 2.358 39.185", "O 7.079 7.593 51.063", "O 5.393 4.071 40.810", "O 7.004 5.684 42.024", "O 5.218 4.267 45.351", "O 2.737 3.709 40.729", "O 2.609 0.486 38.444", "O 5.292 0.140 38.437", "O 1.543 5.640 47.013", "O 6.104 5.133 51.039", "O 5.093 3.917 48.937", "O 7.682 6.012 49.077", "O 2.328 0.390 41.045", "O 3.662 5.763 50.172", "O 6.615 6.080 46.677", "O 4.270 1.946 41.847", "O 5.422 2.205 46.988", "O 0.160 0.008 39.440", "O 1.955 0.301 45.976", "O 6.013 1.971 44.452", "O 7.438 3.789 47.683", "O 2.163 3.875 38.149", "O 0.979 1.984 44.250", "O 2.100 5.955 39.642", "O 6.701 1.834 49.291", "O 7.392 1.175 37.193", "O 7.278 3.092 42.390"]}, "notes_on_the_results": {"warnings": ["In r²SCAN a site in the first atomic layer of Si is only 0.09 eV over the interface's lowest and gives a shift of +0.08 eV, so the shift hangs on which is taken.", "In r²SCAN a site in the first atomic layer of Si is only 0.06 eV over the interface's lowest and gives a shift of +1.04 eV, so the shift hangs on which is taken.", "The doped cell has a partly filled band. So its step includes the band bending in Si by any carriers that balance the dopant's charge, and isn't a change in the band offset."]}, "run_times": ["r²SCAN relaxation in our DFT code, 37 runs (159 to 160 atoms): 99 to 1,299 s each on 16 vCPUs (AMD EPYC).", "search of the dopant's sites with the learned potential PET-MAD (159 atoms): 779 s on 16 vCPUs (AMD EPYC).", "r²SCAN single point in our DFT code, 20 runs (2 to 159 atoms): 4 to 276 s each on 16 vCPUs (AMD EPYC).", "r²SCAN single point in our DFT code, 8 runs (159 to 636 atoms): 110 to 682 s each on 32 vCPUs (AMD EPYC).", "HSE06 single point in our DFT code, 5 runs (159 atoms): 96 to 313 s each on 16 vCPUs (AMD EPYC).", "HSE06 single point in our DFT code, 3 runs (159 atoms): 135 to 150 s each on 32 vCPUs (AMD EPYC).", "r²SCAN relaxation in our DFT code, 3 runs (636 atoms): 305 to 1,012 s each on 60 vCPUs (Intel Xeon).", "r²SCAN band edges of a bulk crystal in our DFT code, 2 runs (2 atoms): 4 to 5 s each on 16 vCPUs (AMD EPYC).", "HSE06 band edges of a bulk crystal in our DFT code (2 atoms): 6 s on 16 vCPUs (AMD EPYC)."]}